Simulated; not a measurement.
{"formula": "Zr3GeN", "space_group": "Cmcm", "property": "optical response and colour of a metal", "method": {"name": "r²SCAN", "program": "dft", "known_error": "In our tests on 21 metals, its reflectance near 633 nm missed the measured one by 4 percentage points in the median, but by 19 to 28 in copper, TiN and AuAl₂, and in an earlier test by 38 in VN."}, "notes": ["The spectrum is that of independent particles, without local fields or spin–orbit coupling. The free electrons' damping isn't calculated, but taken as 0.1 eV. The transitions between bands are smeared by 0.1 eV, and their lifetimes, which would smooth peaks and dips, are left out.", "A reflectance is a flat surface's at normal incidence, and the colour is that of its mirror reflection in daylight. They and ε are means over polarisations. The film is free-standing and has that mean ε, and the sunlight is AM1.5G. The sphere is far smaller than the wavelength, and a value for a range is a mean over photon energy.", "The lowest plasmon is taken as the first energy at which ε₁ rises through zero with an ε₂ under 2, or under 5 if that zero is sharp. The strongest peak of energy loss can lie far higher. Over 8 eV ε₁ often grazes zero, so the plasmon can be many eV wide, and another zero could have counted. Its energy hasn't been tested against measurement."], "values": {"unscreened_plasma_energy_of_free_electrons_eV": 3.25, "least_unscreened_plasma_energy_over_polarisations_eV": 2.24, "polarisation_of_plasmon_and_onset": "along a", "lowest_plasmon_eV": 17.97, "interband_onset_eV": null, "reflectance_percent": {"450 nm": 46, "550 nm": 47, "633 nm": 49, "650 nm": 49}, "permittivity_at_633_nm": {"ε1": 2.8, "ε2": 17}, "interband_ε2": {"0.5 eV": 39, "0.75 eV": 34, "1 eV": 29, "1.25 eV": 28, "1.5 eV": 23, "2 eV": 17, "3 eV": 12, "5 eV": 8.2}, "colour_CIELAB": {"L*": 74, "a*": 1, "b*": 2, "C*": 2}, "sunlight_absorbed_by_an_opaque_piece_percent": 47, "daylight_through_a_10_nm_film_percent": 28, "width_of_hyperbolic_range_eV": 0.0, "absorption_of_a_small_sphere_in_water_um2_per_um3": {"400 to 700 nm": 16, "700 to 1350 nm": 5.7}, "mean_interband_ε2_from_800_to_2500_nm": 30}, "structure": {"cell": {"a": 3.501, "b": 11.17, "c": 8.637}, "sites": [["Zr", "4c", 0, 0.0583, 0.25], ["Zr", "8f", 0, 0.3706, 0.052], ["Ge", "4c", 0, 0.7475, 0.25], ["N", "4a", 0, 0, 0]], "relaxed_in": "r²SCAN", "starting_structure": "a calculated one from the Alexandria database"}, "ground_state": {"method": "r²SCAN", "program": "dft", "energy_above_hull_meV_per_atom": 0, "magnetic_order": "none"}, "notes_on_the_results": {"notes": ["The free electrons' plasma energy is 3.25 eV (4.4 along a, 2.2 along b and 2.7 along c). The plasmon is given for light polarised along a, where the crystal conducts best. That polarisation's ε₁ first rises through zero at 1.22 eV, but with an ε₂ of 23 that is too damped to count as a plasmon. The lowest zero that is sharp, or has little loss, is the plasmon at 17.97 eV.", "For light polarised along a, the ε₂ of the transitions between bands is already over 1 at 0.3 eV, the lowest energy that is looked at, so no onset is given. A clear window, in which it stays under 1 just above the plasmon, is looked for only where the plasmon lies under 5 eV.", "The absorption of a small sphere of it in water has no strong, clear peak between 0.5 and 5 eV, but rises to 46 μm² per μm³ by 5 eV. The sphere's plasmon needs ε₁ near −3.5 and a small ε₂.", "From 0.36 eV to 1.21 eV, ε₁ is negative for one polarisation and positive for another, and that is the widest of several such stretches. But to count as hyperbolic it has to be larger in size than ε₂ in both, and no such range is 0.05 eV wide. Within that stretch it comes nearest at 0.84 eV, where ε is −8.9 + 26i along a, 1.7 + 41i along b and 10 + 31i along c."]}, "run_times": {"this_property": ["r²SCAN single point with independent-particle optics (10 atoms, 384 k-points, 81 empty bands): 21 min on 4 vCPUs (AMD EPYC)."]}}